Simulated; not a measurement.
{"formula": "RbFe2F6", "space_group": "Pnma", "property": "Bader charges", "method": {"name": "r²SCAN+U (U = 2.5 eV on Fe), with Bader's analysis of the density", "program": "our DFT code", "known_error": "In our tests on over 100 crystals, our DFT code's and VASP's mean charges of an element differed by 0.01 e in the median, and by about 0.3 e at most, in perchlorates, where our DFT code's match a calculation with all the electrons."}, "notes": ["Sites are numbered by element in the order of the structure's list, and are given only where an element's atoms differ by 0.05 e or more.", "A Bader charge is not an oxidation state: in a salt it's usually smaller, and in an alloy it also counts how the atoms share the space.", "Our own script averages the atoms' charges, and gives any maximum of the density on a bond between two like atoms of a non-metal or metalloid to those atoms.", "The remaining notes are on the crystal's structure and ground state.", "In our tests on five chlorides and bromides, the gap in r²SCAN with a U was up to 1.5 eV too narrow. We have tested no fluoride, whose gap may be several eV too narrow.", "r²SCAN+U can choose the wrong magnetic order, or give one to a crystal that really has none."], "values": {"mean_charges_e": {"Rb": 0.93, "Fe": 1.88, "F": -0.78}, "charges_of_unlike_sites_e": {"Fe1": 2.14, "Fe2": 1.61}, "mean_basin_volumes_Å3": {"Rb": 27.4, "Fe": 8.5, "F": 14.6}}, "structure": {"cell": {"a": 6.973, "b": 7.469, "c": 10.166}, "sites": [["Rb", "4c", 0.0061, 0.25, 0.3786], ["Fe", "4a", 0, 0, 0], ["Fe", "4c", 0.2005, 0.25, 0.7299], ["F", "4c", 0.0682, 0.25, 0.0343], ["F", "4c", 0.4309, 0.25, 0.8404], ["F", "8d", 0.1212, 0.0094, 0.8302], ["F", "8d", 0.2429, 0.5644, 0.0776]], "relaxed_in": "r²SCAN+U (U = 2.5 eV on Fe)", "starting_structure": "a measured one from the Crystallography Open Database"}, "ground_state": {"method": "r²SCAN+U", "program": "our DFT code", "energy_above_hull_meV_per_atom": 0, "magnetic_order": "antiferromagnetic"}, "run_times": {"this_property": ["Our DFT code, r²SCAN+U single point with Bader charges (36 atoms, 72 k-points, spin-polarised): 2.6 min on 16 vCPUs (AMD EPYC)."]}}